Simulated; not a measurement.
{"formula": "Ra2AgO3", "space_group": "Immm", "property": "electric field gradients and quadrupole couplings", "method": {"name": "r²SCAN", "program": "dft", "known_error": "In our tests on 74 crystals, 83 quadrupole couplings of various elements lay typically 10% from the measured ones, and within 25% four times in five, though small ones can be far off."}, "notes": ["The gradients are for atoms at rest. Vzz is the tensor's principal value of largest size. A coupling is the size of eQVzz/h, for the isotope's tabulated quadrupole moment Q (Stone, IAEA, INDC(NDS)-0833, 2021). A site's number counts its element's sites in the structure's order.", "We haven't compared a gradient at Ra with measurement, so the known error doesn't cover it.", "The values leave out spin–orbit coupling.", "The remaining notes are on the crystal's structure and ground state.", "Nearly all the compounds of Ra from which the hull is built are copies of like elements' compounds, so a missing competing phase is likelier than usual."], "caution": "Some of these results are doubtful; see the notes after them.", "values": {"sites": {"Ag": {"Vzz_1e21_V_per_m2": 16.6, "asymmetry": 0.42}, "Ra": {"Vzz_1e21_V_per_m2": -6.1, "asymmetry": 0.02}, "O1": {"Vzz_1e21_V_per_m2": 15.4, "asymmetry": 0.2, "Vzz_axis": "along b (towards a neighbouring Ag)", "isotope": "17O", "quadrupole_coupling_size_MHz": 9.54, "highest_NQR_line_MHz": 2.84}, "O2": {"Vzz_1e21_V_per_m2": 9.02, "asymmetry": 0.18, "Vzz_axis": "along c (towards a neighbouring Ag)", "isotope": "17O", "quadrupole_coupling_size_MHz": 5.58, "highest_NQR_line_MHz": 1.66}}}, "structure": {"cell": {"a": 3.89, "b": 4.378, "c": 13.817}, "sites": [["Ag", "2a", 0, 0, 0], ["Ra", "4i", 0, 0, 0.3536], ["O", "2d", 0.5, 0, 0.5], ["O", "4i", 0, 0, 0.1544]], "relaxed_in": "r²SCAN", "starting_structure": "a guess, made by putting other elements into another crystal's structure, with its cell estimated from like compounds, by learned potentials and a fit to DFT's volumes"}, "ground_state": {"method": "r²SCAN", "program": "dft", "energy_above_hull_meV_per_atom": 0, "magnetic_order": "none"}, "notes_on_the_results": {"notes": ["By Löwdin's projections, O1's p orbital along the axis of Vzz holds 1.43 electrons, and the two across it 1.76 each on average; O2's p orbital along the axis of Vzz holds 1.52 electrons, and the two across it 1.73 each on average. These counts move charge from anions to cations, so they compare only between sites with like neighbours, and to about 0.03 electron. In our tests such counts followed large changes of a gradient, but not always those of about 10%.", "At Ag and Ra, a coarser mesh of k-points may change the gradient by up to a quarter, or by 0.04 × 10²¹ V/m² where it is small.", "The remaining notes are on the crystal's structure and ground state.", "By the formula's charges, there are holes on its Ag or its anions, which r²SCAN may spread too far. So the real crystal may have moments or a gap, as most other salts with such holes do in our calculations."]}, "run_times": {"this_property": ["r²SCAN single point with electric field gradients, 2 runs (6 atoms): 19 s (1,728 k-points) and 29 s (3,456 k-points) on 16 vCPUs (Intel Xeon).", "r²SCAN single point (6 atoms, 784 k-points): 47 s on 4 vCPUs (Intel Xeon).", "Together these used 16 vCPU-minutes."]}}